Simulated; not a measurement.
{"formula": "Tl2HgNpBr6", "space_group": "R3", "property": "relaxed structure and formation energy", "method": {"name": "r²SCAN+rVV10", "program": "dft", "known_error": "On compounds of Pa to Cm in our tests, with or without rVV10, it missed over 50 measured formation enthalpies by 0.07 to 0.08 eV per atom and 147 volumes by 2.2% on average."}, "notes": ["A learned potential took the relaxation's first steps, and DFT finished it. No distortion of lower symmetry was looked for, except any that an order of spins or orbitals brings, so the crystal may be unstable against one.", "The values with spin–orbit coupling rest on a further run, with no atom moved and the spins started along c. All the others leave it out. With Pa to Cm we haven't tested the coupling's effect on the formation energy against measurement, and it can differ much between functionals and between programs.", "The hull is built from a list of measured and predicted phases of these elements, in the same method. Most of those were relaxed by a learned potential and then loosely by DFT, which in a few left the potential's cell as it was.", "In our tests the cohesive energies of Th to Cm missed by up to 1 eV per atom.", "Without spin–orbit coupling, which lowers free atoms of Tl, Pb, Bi and Po, the cohesive energy is too high.", "A label such as Tl1 counts that element's sites, in the structure's order.", "Our list of phases has no other structure of this formula, so none was compared.", "A partly filled 5f shell has several states in r²SCAN, and a calculation can end in one that is up to 0.1 eV per atom above the lowest, with another gap and another ranking of the magnetic orders.", "The moments on neptunium are the spins alone, without the orbital moment, which opposes the spin and is usually as large or larger. The real moments on neptunium, and their order, may be quite different, or they may vanish.", "Neptunium has no stable isotope, so this crystal is radioactive.", "r²SCAN+rVV10 can choose the wrong magnetic order, or give one to a crystal that really has none."], "caution": "Some of these results are doubtful; see the notes after them.", "values": {"formation_energy_eV_per_atom": -1.145, "energy_above_hull_meV_per_atom": 141, "cohesive_energy_eV_per_atom": 3.07, "band_gap_eV": 1.36, "gap_is_direct": false, "least_direct_gap_eV": 1.43, "density_g_per_cm3": 5.56, "volume_Å3_per_atom": 39.58, "magnetic_order": "ferromagnetic", "kind_of_order_is_decided_in_this_method": false, "net_moment_μB_per_formula_unit": 3.0, "formation_energy_with_spin_orbit_eV_per_atom": -1.098, "band_gap_with_spin_orbit_eV": 1.3, "dimensions_of_bonding": 3, "is_polar": true, "nearest_neighbours_Å": {"Np–Br": 2.76, "Tl–Br": 3.24, "Tl–Hg": 3.42}, "neighbours": {"Tl1": "6 Br (3 at 3.28 and 3 at 3.32 Å) and 1 Hg at 3.42 Å", "Tl2": "6 Br (3 at 3.24 and 3 at 3.31 Å)", "Hg": "1 Tl at 3.42 Å", "Np": "6 Br (3 at 2.76 and 3 at 2.77 Å) [NpBr₆ octahedron]", "Br1": "1 Np at 2.77 Å and 2 Tl at 3.31 and 3.32 Å", "Br2": "1 Np at 2.76 Å and 2 Tl at 3.24 and 3.28 Å"}, "lowest_mixture_of_other_formulas": [{"formula": "Tl2NpBr5", "space_group": "Pnma", "share_of_atoms": 0.8, "formation_energy_eV_per_atom": -1.484, "structure_is_by_analogy": true}, {"formula": "HgBr", "space_group": "I4/mmm", "share_of_atoms": 0.2, "formation_energy_eV_per_atom": -0.492, "structure_is_from": "the Materials Project"}], "energy_above_that_mixture_meV_per_atom": 141}, "structure": {"cell": {"a": 7.618, "c": 23.629}, "sites": [["Tl", "3a", 0, 0, 0], ["Tl", "3a", 0, 0, 0.4659], ["Hg", "3a", 0, 0, 0.1446], ["Np", "3a", 0, 0, 0.6367], ["Br", "9b", 0.069, 0.7448, 0.5684], ["Br", "9b", 0.0855, 0.3409, 0.371]], "relaxed_in": "r²SCAN+rVV10", "before_relaxation": {"source": "a calculated one from the Alexandria database", "space_group": "R3", "cell": {"a": 8.219, "c": 22.517}, "sites": [["Tl", "3a", 0, 0, 0], ["Tl", "3a", 0, 0, 0.4733], ["Hg", "3a", 0, 0, 0.1672], ["Np", "3a", 0, 0, 0.661], ["Br", "9b", 0.0333, 0.7465, 0.5871], ["Br", "9b", 0.0618, 0.3807, 0.3974]]}}, "notes_on_the_results": {"notes": ["The lowest orders that were compared lie within 1 meV per magnetic atom of each other, so in this method the crystal would order only below about 10 K, if at all, unless other pairs of spins couple more strongly.", "The crystal's relaxation moved far from the starting structure.", "Through its 6 Br, Tl1 shares edges with 3 Np, and corners with 6 Tl (Tl–Br–Tl 112 to 155°). Through its 6 Br, Tl2 shares a face with 1 Np, and corners with 6 Tl (Tl–Br–Tl 112 to 155°) and 3 Np. Through its 6 Br, Np shares a face with 1 Tl, edges with 3 Tl, and corners with 3 Tl. That count leaves out Hg.", "The formation energy is relative to hcp Tl, solid Hg, α-Np and solid Br₂.", "The magnetic order is undecided, since the lowest states are too close to rank with confidence.", "The gap depends on the order: in r²SCAN+rVV10 and on the same k-points, another state, with opposed spins and no net moment, has a gap that is 0.08 eV wider.", "The band gap is indirect, from Γ to the zone-boundary point k = (0, 0.5, 1). Both edges of the gap belong to the majority spin. The least direct gap within one spin lies at Γ. r²SCAN puts the filled 5f levels of neptunium too high and the empty ones too low, so the real gap may be much wider than r²SCAN's, as it was by 1.5 to 2 eV in our tests of three dioxides. Here k is in the reciprocal axes of the conventional cell."]}, "run_times": {"relaxation_and_ground_state": ["The learned potential PET-OMat, first guess at the structure, which DFT may not use (10 atoms): 7 s on 4 vCPUs (AMD EPYC).", "r²SCAN+rVV10 single point, 5 runs (10 atoms): from 21 s (16 k-points, light settings) to 2.4 min (25 k-points, spin-polarised) on 4 vCPUs (Intel Xeon), summing to 6.2 min.", "r²SCAN+rVV10 single point, 10 runs (spin-polarised, light settings): from 23 s (10 atoms, 4×4×4 k-mesh) to 4.0 min (40 atoms, 16 k-points) on 16 vCPUs, summing to 12 min.", "r²SCAN+rVV10 relaxation, 5 runs (spin-polarised): from 1.9 min (10 atoms, 25 k-points, 2 steps) to 14 min (20 atoms, 64 k-points, 2 steps) on 16 vCPUs (Intel Xeon), summing to 32 min.", "r²SCAN+rVV10 single point with band energies, 2 runs (10 atoms, 128 k-points, spin-polarised): 94 s (bands at 25 k-points) and 1.7 min (bands at 51 k-points) on 16 vCPUs (Intel Xeon).", "r²SCAN+rVV10 single point with band energies (10 atoms, 16 k-points, bands at 13 k-points, spin-polarised): 3.5 min on 4 vCPUs (Intel Xeon).", "r²SCAN+rVV10+SOC single point with band energies (10 atoms, 16 k-points, bands at 13 k-points): 90 s on 16 vCPUs (Intel Xeon).", "Together these used 14 vCPU-hours."]}}